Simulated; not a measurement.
{"material": "amorphous Hf₆₂Si₃₈ oxynitride with 41% N", "nominal_atomic_percent": {"Hf": 23.31, "N": 25.59, "O": 36.82, "Si": 14.29}, "how_its_cells_were_made": "The learned potential PET-MAD-S 1.6 cooled 6 melts of about 100 atoms (starting temperature 4100 to 4500 K) at 89 to 99 K/ps, with its pressure corrected to DFT's, to 45% of their starting temperature, and then to 300 K in a few ps. VASP, in r²SCAN+rVV10 without spin, then relaxed each glass's atoms and volume at 0 K. Springs kept the hot anions from pairing. So fast a quench leaves more disorder than a real glass has, and the composition may really crystallise or unmix.", "cell": "Number 1 of 6. One cell's values scatter about the glass's.", "atoms_in_the_cell": {"Hf": 24, "N": 26, "O": 37, "Si": 14}, "structure": {"method": "A learned potential's quench, last relaxed in r²SCAN+rVV10 by our DFT code.", "cubic_cell_side_angstrom": 10.839, "positions_angstrom": {"Hf": [[6.54, 1.72, 8.37], [10.58, 4.88, 1.04], [9.32, 6.67, 6.75], [7.17, 2.34, 5.21], [2.64, 8.19, 7.9], [10.7, 0.84, 2.99], [9.04, 0.45, 0.09], [8.82, 10.53, 5.75], [5.07, 10.34, 6.77], [3.32, 10.81, 3.79], [9.4, 3.95, 9.27], [1.44, 2.43, 0.83], [6.83, 8.18, 5.11], [3.58, 2.21, 6.31], [0.53, 8.59, 5.02], [3.77, 7.6, 4.1], [6.81, 5.09, 3.74], [3.53, 5.05, 1.88], [9.15, 8.92, 2.96], [9.13, 7.94, 10.13], [6.85, 3.7, 0.97], [6.91, 0.17, 2.29], [6.73, 7.78, 1.35], [5.04, 5.63, 6.38]], "N": [[5.37, 5.64, 8.49], [3.0, 6.81, 6.09], [7.12, 7.82, 9.53], [9.1, 10.72, 2.08], [1.52, 9.65, 9.13], [10.31, 7.77, 8.23], [7.34, 9.91, 0.35], [5.52, 6.61, 4.52], [2.04, 2.56, 7.77], [8.75, 1.84, 9.32], [7.86, 3.38, 3.24], [9.04, 8.42, 5.59], [0.06, 5.08, 8.0], [2.53, 1.23, 10.37], [5.07, 8.63, 0.14], [6.28, 3.29, 9.74], [10.1, 10.78, 7.4], [10.45, 6.33, 10.45], [5.62, 1.62, 6.34], [0.25, 6.41, 5.42], [8.13, 1.61, 6.8], [10.27, 4.83, 3.1], [7.11, 8.81, 3.09], [10.36, 10.18, 4.34], [5.21, 3.95, 2.83], [10.43, 2.62, 1.86]], "O": [[9.76, 9.77, 9.72], [1.44, 4.16, 5.83], [6.92, 5.85, 1.83], [10.3, 2.83, 7.47], [1.73, 4.66, 1.14], [3.32, 0.16, 5.83], [8.78, 7.76, 1.27], [4.3, 9.38, 2.63], [5.02, 1.05, 2.73], [2.47, 9.5, 0.75], [3.23, 2.9, 1.78], [4.0, 4.11, 6.17], [4.28, 1.44, 8.3], [8.65, 4.3, 0.31], [7.5, 0.57, 4.22], [6.6, 4.32, 5.66], [2.04, 6.71, 9.04], [2.25, 9.04, 4.11], [4.93, 5.02, 0.36], [1.13, 9.05, 6.82], [2.59, 5.7, 3.82], [4.9, 9.1, 5.11], [6.97, 6.95, 6.88], [6.97, 9.79, 6.35], [0.39, 0.41, 0.45], [10.61, 7.51, 3.2], [1.85, 0.73, 2.7], [3.62, 7.18, 1.91], [6.21, 10.57, 8.82], [4.43, 8.87, 7.96], [7.34, 1.71, 1.06], [3.45, 2.15, 4.25], [8.26, 5.62, 8.46], [9.95, 2.18, 4.39], [3.55, 3.65, 9.57], [8.53, 6.16, 4.59], [0.23, 3.48, 10.31]], "Si": [[6.27, 9.36, 9.97], [3.03, 2.16, 9.08], [9.56, 3.28, 3.22], [4.99, 4.42, 9.65], [0.88, 3.7, 7.32], [1.88, 5.68, 5.35], [6.82, 6.5, 8.48], [4.32, 2.54, 2.93], [9.47, 1.44, 7.82], [0.07, 9.52, 8.24], [0.45, 6.41, 8.99], [10.11, 6.16, 4.02], [3.8, 8.72, 1.2], [1.74, 10.55, 10.52]]}}, "density": {"method": "The volume that VASP's r²SCAN+rVV10 gave after the learned potential's quench.", "known_error": "It was 4% from the measured density (root mean square) in 45 oxide glasses and dense films.", "g_per_cm3": 7.35}, "thermal_conductivity": {"method": "Calculated by the harmonic theory of Allen and Feldman, in r²SCAN+rVV10 without spin, by our plane-wave PAW DFT code. That relaxed the cell's atoms again at its volume, to 0.003 eV/Å, and found its force constants by perturbation theory, at 500 eV and Γ. They were interpolated to 4×4×4 wavevectors, with the long-ranged forces of the Born charges. A mode's diffusivity sums its couplings to the others by the heat flux, and we gave that sum's delta function a Gaussian's standard deviation of 1.3 meV, which is four spacings of the lower half of the modes. The modes have Bose–Einstein statistics, and the structure is frozen at every temperature. Anharmonicity, the long free paths of sound waves, any electrons' heat and a film's interfaces are left out.", "known_error": "It usually reads low, and it failed its check on films. For about 55 bulk oxide glasses at room temperature, it gave a median 0.8 of the measured value, and 0.65 to 1.1 for eight in ten. About a quarter of those were measured as diffusivities, which we multiplied by our own heat capacities. For 19 oxide and nitride films the median was 0.8 too, but that range was 0.5 to 1.6, and it predicted the changes between one laboratory's films no better than assuming none. In–Zn and In–Ga–Zn oxides read 0.45 to 0.75, and no oxide of Hf or Zr could be checked. Other temperatures are nearly unchecked, and the cold values can be much lower still, as Si₃N₄'s was at 100 K.", "at_300_k_w_per_m_k": 0.72, "along_x_y_and_z_at_300_k_w_per_m_k": [0.678, 0.817, 0.664], "by_temperature_w_per_m_k": {"100 K": 0.332, "150 K": 0.467, "200 K": 0.575, "250 K": 0.658, "300 K": 0.72, "400 K": 0.802, "500 K": 0.85, "600 K": 0.88}}, "dielectric_response": {"method": "Perturbation theory in r²SCAN+rVV10 by our DFT code, on a shifted 2×2×2 mesh, with the ions' part from the harmonic modes at Γ. One soft mode can dominate that part in a cell.", "known_error": "These weren't themselves checked against measurements. In 356 oxide cells both constants were a median 2% above those of a method in VASP, whose static constant erred by about 25% against measured oxides. That one was 1.6 to 1.8 times too high for five of nine films with much La or Zr, and only 0.4 to 0.6 of the four highest measured constants, those of Nb₂O₅, SrTa₂O₆, LaLuO₃ and a bismuth borate.", "electronic_dielectric_constant": 4.6, "static_dielectric_constant": 17.8, "mean_born_charges_e": {"Hf": 4.71, "N": -2.81, "O": -2.38, "Si": 3.44}}, "run_times": ["r²SCAN+rVV10 relaxation, perturbation theory with a field and Allen–Feldman sums in our DFT code (101 atoms): 811 s on 16 vCPUs (AMD EPYC)."]}